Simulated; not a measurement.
{"formula": "Sc2Ga2Al", "space_group": "Fdd2", "property": "electric field gradients and quadrupole couplings", "method": {"name": "r²SCAN", "program": "dft", "known_error": "In our tests on 74 crystals, 83 quadrupole couplings of various elements lay typically 10% from the measured ones, and within 25% four times in five, though small ones can be far off."}, "notes": ["The gradients are for atoms at rest. Vzz is the tensor's principal value of largest size. A coupling is the size of eQVzz/h, for the isotope's tabulated quadrupole moment Q (Stone, IAEA, INDC(NDS)-0833, 2021)."], "caution": "Some of these results are doubtful; see the notes after them.", "values": {"sites": {"Sc": {"Vzz_1e21_V_per_m2": -0.85, "asymmetry": 0.72, "isotope": "45Sc", "quadrupole_coupling_size_MHz": 4.51, "highest_NQR_line_MHz": 0.913}, "Ga": {"Vzz_1e21_V_per_m2": 5.68, "asymmetry": 0.89, "isotope": "69Ga", "quadrupole_coupling_size_MHz": 23.5, "highest_NQR_line_MHz": 13.2}, "Al": {"Vzz_1e21_V_per_m2": 0.57, "asymmetry": 0.86, "Vzz_axis": "along c", "isotope": "27Al", "quadrupole_coupling_size_MHz": 2.02, "highest_NQR_line_MHz": 0.545}}}, "structure": {"cell": {"a": 9.562, "b": 14.212, "c": 5.468}, "sites": [["Sc", "16b", 0.0745, 0.1983, 0], ["Ga", "16b", 0.0685, 0.1206, 0.5125], ["Al", "8a", 0, 0, 0.1759]], "relaxed_in": "r²SCAN", "starting_structure": "a calculated one, made by putting other elements into a structure from the Materials Project or the Crystallography Open Database and relaxing it with the learned potential PET-OMat"}, "ground_state": {"method": "r²SCAN", "program": "dft", "energy_above_hull_meV_per_atom": 57, "magnetic_order": "none"}, "notes_on_the_results": {"notes": ["By Löwdin's projections, Al's p orbital along the axis of Vzz holds 0.81 electrons, and the two across it 0.78 each on average. These counts move charge from anions to cations, so they compare only between sites with like neighbours, and to about 0.03 electron. In our tests an imbalance of under 0.2 electron followed the gradient poorly.", "At Sc and Ga, a coarser mesh of k-points may change the gradient by up to a quarter, or by 0.04 × 10²¹ V/m² where it is small.", "Where the asymmetry is near 1, Vzz's sign and axis say little.", "The remaining notes are on the crystal's structure and ground state.", "The crystal lies 57 meV per atom above another structure of this formula, one from Alexandria in space group P4/mbm."]}, "run_times": {"this_property": ["r²SCAN single point with electric field gradients, 2 runs (10 atoms): 16 s (1,152 k-points) and 35 s (2,592 k-points) on 16 vCPUs (AMD EPYC).", "r²SCAN single point (10 atoms, 480 k-points): 41 s on 4 vCPUs (AMD EPYC).", "Together these used 16 vCPU-minutes."]}}